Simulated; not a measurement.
{"formula": "KPuSn2F8", "space_group": "P-1", "property": "magnetic ground state among collinear orders", "method": {"name": "r²SCAN+U (U = 1 eV on Pu)", "program": "dft", "known_error": "Our tests don't give its error for the magnetic order of a compound of Np or Pu, and it can choose the wrong order, or give one to a crystal that really has none."}, "notes": ["The moments are spins alone, and a site's is that within a sphere whose radius is about 0.4 of its atom's shortest bond.", "The values with spin–orbit coupling rest on a further run, with no atom moved and the spins started along c. All the others leave it out. A small change in an actinide's spin doesn't show that the coupling matters little.", "The moments on plutonium are the spins alone, without the orbital moment, which opposes the spin and is usually as large or larger. The real moments on plutonium, and their order, may be quite different, or they may vanish. With five 5f electrons plutonium's real moment is about 1 μB at most, and with six it is zero, so a larger spin here doesn't mean a larger real moment.", "With spin–orbit coupling a gap in r²SCAN+U is usually too narrow, so it needn't be nearer the real one than the gap without."], "caution": "Some of these results are doubtful; see the notes after them.", "structure": {"cell": {"a": 4.253, "b": 6.18, "c": 8.236, "alpha": 85.92, "beta": 89.67, "gamma": 90.09}, "sites": [["K", "1a", 0, 0, 0], ["Pu", "1b", 0, 0, 0.5], ["Sn", "2i", 0.4958, 0.4632, 0.2462], ["F", "2i", 0.0041, 0.3017, 0.2765], ["F", "2i", 0.0043, 0.7973, 0.2882], ["F", "2i", 0.4979, 0.7329, 0.9452], ["F", "2i", 0.4987, 0.8172, 0.5714]], "relaxed_in": "r²SCAN+U (U = 1 eV on Pu)", "starting_structure": "a calculated one from the Alexandria database"}, "values": {"magnetic_order": "ferromagnetic", "kind_of_order_is_decided_in_this_method": false, "net_moment_μB_per_formula_unit": 5.0, "magnetisation_T": 0.27, "site_moments_μB": {"Pu": 4.33}, "with_spin_orbit": {"sizes_of_spin_moments_μB": {"Pu": 4.18}, "net_spin_moment_μB_per_formula_unit": 4.86}, "without_it_on_the_same_k_points": {"sizes_of_spin_moments_μB": {"Pu": 4.33}, "net_spin_moment_μB_per_formula_unit": 5.0}, "list_of_orders": [{"order": "spins opposed in all of the Pu–Pu pairs at 4.25 Å, all at 6.18 Å and none at 8.24 Å", "energy_meV_per_magnetic_atom": -0.1}, {"order": "spins opposed in all of the Pu–Pu pairs at 4.25 Å, none at 6.18 Å and none at 8.24 Å", "energy_meV_per_magnetic_atom": -0.1}, {"order": "spins opposed in all of the Pu–Pu pairs at 4.25 Å, all at 6.18 Å and all at 8.24 Å", "energy_meV_per_magnetic_atom": -0.1}, {"order": "spins opposed in all of the Pu–Pu pairs at 4.25 Å, none at 6.18 Å and all at 8.24 Å", "energy_meV_per_magnetic_atom": 0.0}, {"order": "parallel spins", "energy_meV_per_magnetic_atom": 0}]}, "ground_state": {"method": "r²SCAN+U", "program": "dft", "energy_above_hull_meV_per_atom": 74}, "notes_on_the_results": {"notes": ["By their coarse meshes of k-points, the list's energies can be several meV off.", "The lowest orders that were compared lie within 1 meV per magnetic atom of each other, so in this method the crystal would order only below about 10 K, if at all, unless other pairs of spins couple more strongly.", "The crystal's relaxation moved far from the starting structure.", "The crystal's structure is within 0.1 Å of space group P2/m.", "The magnetic order is undecided, since the lowest states are too close to rank with confidence. One of them has opposed spins and no net moment, and the values are for another.", "No state is clearly lower than this one, of those found from eight collinear starts. The list's distances and energies, per Pu, are from rougher runs with fewer k-points, on the structure relaxed from parallel spins. With the two compared states relaxed and with the full k-points, the best other state lies 0.1 meV per Pu lower. That is so slight that parallel spins are shown by convention. The gap depends on the order: in r²SCAN+U and on the same k-points, another state, with opposed spins and no net moment, has a gap that is 0.07 eV wider. The list leaves out further states, from 0.0 up.", "The electrons with a U may settle in several states, and this is the lowest that a search found in this cell."]}}